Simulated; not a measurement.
{"formula": "BaAgPS4", "space_group": "I-4", "property": "spin–orbit splittings at the band edges", "method": {"name": "r²SCAN with spin–orbit coupling", "program": "dft", "known_error": "In our tests on 11 semiconductors with no atom heavier than tellurium, r²SCAN's split-off energies were typically 5% under the measured ones (in Carrier and Wei, arXiv:cond-mat/0403409), while its gaps are usually too narrow, and its spin splittings have had only one test against measurement (Sakano et al., arXiv:1205.3005)."}, "notes": ["The bands, and so the gap, were made self-consistent with spin–orbit coupling, with no atom moved.", "Coordinates of k are in the reciprocal axes of the conventional cell.", "The remaining notes are on the crystal's structure and ground state.", "r²SCAN+rVV10 puts Cu's and Ag's filled d levels too high, so such a compound's gap is typically 0.6 to 1.1 eV too narrow, and can close."], "values": {"r²SCAN_gap_without_the_coupling_eV": 2.6, "r²SCAN_gap_with_the_coupling_eV": 2.58, "valence_top_at": "near k = (0.79, 0.21, 0)", "conduction_bottom_at": "near k = (0.85, 0.1, 0)", "valence_spin_splitting_meV": 29, "conduction_spin_splitting_meV": 9}, "structure": {"cell": {"a": 7.211, "c": 7.56}, "sites": [["Ag", "2a", 0, 0, 0], ["Ba", "2b", 0, 0, 0.5], ["P", "2c", 0, 0.5, 0.25], ["S", "8g", 0.1394, 0.295, 0.1162]], "relaxed_in": "r²SCAN+rVV10", "starting_structure": "a calculated one from the Alexandria database"}, "ground_state": {"method": "r²SCAN+rVV10", "program": "dft", "energy_above_hull_meV_per_atom": 140, "magnetic_order": "none"}, "notes_on_the_results": {"notes": ["Without the coupling, neither edge is a threefold level that lies clear of the other bands, so no split-off energy is given.", "Spins at the valence edge: the band's two branches lie 29 meV apart. The edge is a valley away from the k-points at which time reversal makes them meet, so it has no linear coefficient. Of such points the band comes nearest to the edge at the zone-boundary point k = (0, 0, 1), 118 meV lower, near which its branches part by 2αk, with α of 0.18 eV Å across [0 0 1] and next to nothing along it.", "Spins at the conduction edge: the band's two branches lie 9.0 meV apart. The edge lies 0.156 Å⁻¹ from the zone-boundary point k = (0, 0, 1), where time reversal makes them meet, and 14 meV lower than the band there. That is more than the splitting, so the edge has been moved by something else, and no linear coefficient describes it."]}, "run_times": {"this_property": ["r²SCAN single point, 2 runs (7 atoms): 6 s (4×4×4 k-mesh) and 9 s (192 k-points) on 4 vCPUs (AMD EPYC).", "r²SCAN single point with band energies, 3 runs (7 atoms, 4×4×4 k-mesh): from 9 s (bands at 23 k-points) to 14 s (bands at 42 k-points) on 4 vCPUs (AMD EPYC), summing to 34 s.", "r²SCAN+SOC single point with band energies (7 atoms, 4×4×4 k-mesh, with a search for the band edges over many further k-points): 16 s on 16 vCPUs (AMD EPYC).", "Together these used 7.5 vCPU-minutes."]}}